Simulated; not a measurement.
{"formula": "C14H16O5", "space_group": "P-1", "property": "electric field gradients and quadrupole couplings", "method": {"name": "r²SCAN+rVV10", "program": "dft", "known_error": "In our tests on 74 crystals, 83 quadrupole couplings of various elements lay typically 10% from the measured ones, and within 25% four times in five, though small ones can be far off."}, "notes": ["The gradients are for atoms at rest. Vzz is the tensor's principal value of largest size. A coupling is the size of eQVzz/h, for the isotope's tabulated quadrupole moment Q (Stone, IAEA, INDC(NDS)-0833, 2021). A site's number counts its element's sites in the structure's order.", "Our tests had no ²H. Where water or a CH₃, NH₃ or NH₄ group turns, a measured coupling is an average, and can be far smaller.", "The remaining notes are on the crystal's structure and ground state.", "In a crystal of molecules, the gap in r²SCAN+rVV10 was typically 35 to 45% narrower than by G₀W₀ in our tests."], "caution": "Some of these results are doubtful; see the notes after them.", "structure": {"cell": {"a": 6.379, "b": 9.649, "c": 10.888, "alpha": 69.45, "beta": 84.65, "gamma": 72.94}, "sites": [["C", "2i", 0.0242, 0.253, 0.3768], ["C", "2i", 0.0473, 0.2294, 0.1049], ["C", "2i", 0.0717, 0.1994, 0.9789], ["C", "2i", 0.1018, 0.13, 0.7485], ["C", "2i", 0.1024, 0.8279, 0.196], ["C", "2i", 0.1169, 0.7941, 0.0814], ["C", "2i", 0.2116, 0.5313, 0.583], ["C", "2i", 0.2376, 0.1848, 0.3165], ["C", "2i", 0.2438, 0.237, 0.1666], ["C", "2i", 0.2753, 0.1612, 0.9205], ["C", "2i", 0.2762, 0.4002, 0.1228], ["C", "2i", 0.2898, 0.126, 0.8063], ["C", "2i", 0.3978, 0.4014, 0.2389], ["C", "2i", 0.422, 0.2437, 0.3459], ["H", "2i", 0.1133, 0.1026, 0.6594], ["H", "2i", 0.1169, 0.4863, 0.1063], ["H", "2i", 0.1533, 0.5663, 0.4827], ["H", "2i", 0.1638, 0.9961, 0.427], ["H", "2i", 0.2485, 0.8226, 0.2431], ["H", "2i", 0.2733, 0.7619, 0.0356], ["H", "2i", 0.2477, 0.4073, 0.6289], ["H", "2i", 0.3014, 0.4911, 0.2767], ["H", "2i", 0.3534, 0.5723, 0.5827], ["H", "2i", 0.3664, 0.4243, 0.0311], ["H", "2i", 0.3934, 0.159, 0.145], ["H", "2i", 0.4238, 0.1564, 0.9645], ["H", "2i", 0.4477, 0.0957, 0.7614], ["H", "2i", 0.4233, 0.8376, 0.6669], ["H", "2i", 0.4417, 0.5798, 0.7893], ["H", "2i", 0.5016, 0.1522, 0.5305], ["O", "2i", 0.0361, 0.5952, 0.6593], ["O", "2i", 0.0691, 0.8287, 0.5394], ["O", "2i", 0.1308, 0.7512, 0.8414], ["O", "2i", 0.2858, 0.0225, 0.3718], ["O", "2i", 0.4111, 0.2503, 0.4738]], "relaxed_in": "r²SCAN+rVV10", "starting_structure": "a measured one from the Crystallography Open Database"}, "values": {"sites": {"C1": {"Vzz_1e21_V_per_m2": 3.6, "asymmetry": 0.87}, "C2": {"Vzz_1e21_V_per_m2": 4.94, "asymmetry": 0.15}, "C3": {"Vzz_1e21_V_per_m2": 2.36, "asymmetry": 0.39}, "C4": {"Vzz_1e21_V_per_m2": 3.76, "asymmetry": 0.03}, "C5": {"Vzz_1e21_V_per_m2": 3.05, "asymmetry": 0.11}, "C6": {"Vzz_1e21_V_per_m2": 3.39, "asymmetry": 0.11}, "C7": {"Vzz_1e21_V_per_m2": 5.39, "asymmetry": 0.1}, "C8": {"Vzz_1e21_V_per_m2": 3.2, "asymmetry": 0.31}, "C9": {"Vzz_1e21_V_per_m2": -0.59, "asymmetry": 0.9}, "C10": {"Vzz_1e21_V_per_m2": 3.2, "asymmetry": 0.17}, "C11": {"Vzz_1e21_V_per_m2": 1.33, "asymmetry": 0.67}, "C12": {"Vzz_1e21_V_per_m2": 3.02, "asymmetry": 0.07}, "C13": {"Vzz_1e21_V_per_m2": -1.1, "asymmetry": 0.72}, "C14": {"Vzz_1e21_V_per_m2": 3.01, "asymmetry": 0.52}, "H1": {"Vzz_1e21_V_per_m2": 2.84, "asymmetry": 0.05, "isotope": "2H", "quadrupole_coupling_size_MHz": 0.196, "highest_NQR_line_MHz": 0.149}, "H2": {"Vzz_1e21_V_per_m2": 2.77, "asymmetry": 0.03, "isotope": "2H", "quadrupole_coupling_size_MHz": 0.191, "highest_NQR_line_MHz": 0.145}, "H3": {"Vzz_1e21_V_per_m2": 2.75, "asymmetry": 0.1, "isotope": "2H", "quadrupole_coupling_size_MHz": 0.19, "highest_NQR_line_MHz": 0.147}, "H4": {"Vzz_1e21_V_per_m2": 3.6, "asymmetry": 0.15, "isotope": "2H", "quadrupole_coupling_size_MHz": 0.248, "highest_NQR_line_MHz": 0.195}, "H5": {"Vzz_1e21_V_per_m2": 2.88, "asymmetry": 0.05, "isotope": "2H", "quadrupole_coupling_size_MHz": 0.199, "highest_NQR_line_MHz": 0.152}, "H6": {"Vzz_1e21_V_per_m2": 2.89, "asymmetry": 0.04, "isotope": "2H", "quadrupole_coupling_size_MHz": 0.2, "highest_NQR_line_MHz": 0.152}, "H7": {"Vzz_1e21_V_per_m2": 2.81, "asymmetry": 0.08, "isotope": "2H", "quadrupole_coupling_size_MHz": 0.194, "highest_NQR_line_MHz": 0.15}, "H8": {"Vzz_1e21_V_per_m2": 2.79, "asymmetry": 0.03, "isotope": "2H", "quadrupole_coupling_size_MHz": 0.193, "highest_NQR_line_MHz": 0.146}, "H9": {"Vzz_1e21_V_per_m2": 2.69, "asymmetry": 0.1, "isotope": "2H", "quadrupole_coupling_size_MHz": 0.186, "highest_NQR_line_MHz": 0.144}, "H10": {"Vzz_1e21_V_per_m2": 2.79, "asymmetry": 0.03, "isotope": "2H", "quadrupole_coupling_size_MHz": 0.193, "highest_NQR_line_MHz": 0.146}, "H11": {"Vzz_1e21_V_per_m2": 2.69, "asymmetry": 0.05, "isotope": "2H", "quadrupole_coupling_size_MHz": 0.186, "highest_NQR_line_MHz": 0.142}, "H12": {"Vzz_1e21_V_per_m2": 2.9, "asymmetry": 0.07, "isotope": "2H", "quadrupole_coupling_size_MHz": 0.201, "highest_NQR_line_MHz": 0.154}, "H13": {"Vzz_1e21_V_per_m2": 2.81, "asymmetry": 0.06, "isotope": "2H", "quadrupole_coupling_size_MHz": 0.194, "highest_NQR_line_MHz": 0.148}, "H14": {"Vzz_1e21_V_per_m2": 2.57, "asymmetry": 0.07, "isotope": "2H", "quadrupole_coupling_size_MHz": 0.178, "highest_NQR_line_MHz": 0.136}, "H15": {"Vzz_1e21_V_per_m2": 2.78, "asymmetry": 0.03, "isotope": "2H", "quadrupole_coupling_size_MHz": 0.192, "highest_NQR_line_MHz": 0.145}, "H16": {"Vzz_1e21_V_per_m2": 3.72, "asymmetry": 0.16, "isotope": "2H", "quadrupole_coupling_size_MHz": 0.257, "highest_NQR_line_MHz": 0.203}, "O1": {"Vzz_1e21_V_per_m2": 15.6, "asymmetry": 0.38, "Vzz_axis": "at 34° to its shortest bond (to C)", "isotope": "17O", "quadrupole_coupling_size_MHz": 9.68, "highest_NQR_line_MHz": 2.83}, "O2": {"Vzz_1e21_V_per_m2": -13.9, "asymmetry": 0.15, "Vzz_axis": "at 89° to its shortest bond (to C)", "isotope": "17O", "quadrupole_coupling_size_MHz": 8.6, "highest_NQR_line_MHz": 2.57}, "O3": {"Vzz_1e21_V_per_m2": -17.3, "asymmetry": 0.27, "Vzz_axis": "at 90° to its shortest bond (to C)", "isotope": "17O", "quadrupole_coupling_size_MHz": 10.7, "highest_NQR_line_MHz": 3.17}, "O4": {"Vzz_1e21_V_per_m2": -15.9, "asymmetry": 0.98, "isotope": "17O", "quadrupole_coupling_size_MHz": 9.86, "highest_NQR_line_MHz": 2.62}, "O5": {"Vzz_1e21_V_per_m2": -16.3, "asymmetry": 0.96, "Vzz_axis": "at 88° to the line to its nearest atom, an H", "isotope": "17O", "quadrupole_coupling_size_MHz": 10.1, "highest_NQR_line_MHz": 2.69}}}, "ground_state": {"method": "r²SCAN+rVV10", "program": "dft", "energy_above_hull_meV_per_atom": 194, "magnetic_order": "none"}, "notes_on_the_results": {"notes": ["By Löwdin's projections, O3's p orbital along the axis of Vzz holds 1.84 electrons, and the two across it 1.44 each on average; O4's p orbital along the axis of Vzz holds 1.91 electrons, and the two across it 1.50 each on average; O5's p orbital along the axis of Vzz holds 1.91 electrons, and the two across it 1.50 each on average. These counts move charge from anions to cations, so they compare only between sites with like neighbours, and to about 0.03 electron. In our tests such counts followed large changes of a gradient, but not always those of about 10%.", "Where the asymmetry is near 1, Vzz's sign and axis say little.", "The remaining notes are on the crystal's structure and ground state.", "Its volume ends 6% smaller than in the measured structure from which it began. The calculation leaves out thermal and zero-point expansion."]}, "run_times": {"this_property": ["r²SCAN+rVV10 single point with electric field gradients (70 atoms, 72 k-points): 23 s on 16 vCPUs (AMD EPYC).", "r²SCAN+rVV10 single point (70 atoms, 72 k-points): 37 s on 16 vCPUs (AMD EPYC).", "Together these used 16 vCPU-minutes."]}}